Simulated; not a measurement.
{"fragment": "NH2NH", "formula": "H3N2", "covered_by": "CO*, 14 in the cell, or 12.5 a nm²", "face": "Mo(110)", "about": "Part of a network of reactions for the thermal atomic layer deposition of Mo on itself. The slab was cut from the crystal at rev-vdW-DF2's lattice (a = 3.149 Å), and is 6.7 Å thick, with its lowest 50% of atoms held. In rev-vdW-DF2's tests of this slab with Cl, CO and an adatom, a finer k-mesh than the energies' moved an energy of adsorption by up to 0.03 eV (1.5%), a wider cell (where the site was the same) by 0.02 eV (0.8%), and more held layers by 0.02 eV (0.9%), where the percentages are of those energies' mean size. ", "method": "Plane-wave PAW DFT in our DFT code. rev-vdW-DF2 made the structures and vibrations, from starts that learned potentials proposed, and r²SCAN+rVV10, optB88-vdW and RPBE are single points on those structures. optB88-vdW is close kin to rev-vdW-DF2, so their agreement shows little. RPBE has no dispersion, so it binds large fragments too weakly, to the slab and to each other. A star marks what is adsorbed. Energies are electronic, with no zero-point energy unless they say so. PET-MAD ran with D3 dispersion. The slab is Mo64, with its lowest 32 atoms held, in a cell of 1.12 nm² by 22.5 Å, with a dipole correction. Its k-mesh is 2×2 shifted for structures and 3×3 for energies, which are extrapolated from a Gaussian smearing of 0.2 eV. Each energy had a search for lower electronic states. rev-vdW-DF2's also tested for a magnet, and the other methods have spin only where it found one. In a bond or a structure the slab's atoms are marked (s) and the layer's (l), and z is from the slab's highest atom under the layer alone. Atoms count as bonded within 1.22 times the sum of their covalent radii plus 0.1 Å, and hollows of different stacking aren't told apart. Wavenumbers are with the slab held still, so by the reduced mass the stretch of a bond to one of its atoms is too low, by up to about half where that atom is much the lighter. The layer is held still too, so the stretch of a heavy atom's bond to one of its light atoms can be several times too low. The layer's copies are spectators, and whatever the equation names is added to them. Every structure has that same count, which stay whole on the slab but are arranged anew, and its energy is taken against the layer alone, as its own search arranged it, which needn't be the lowest way. What is added can squeeze the spectators into the rest of a small cell, which can cost more than on a wide face at this coverage. Only a metal atom that is added, bare or in a complex, may bond to spectators, and not if one of its ligands is their like. Any other bond to one counts as another species, and so as another step. Whether such a layer would form, or last at a process's temperature, isn't tested here.", "the_layer_alone_in_rev-vdW-DF2": {"copies_by_their_bonds": {"C to 1 Mo": 6, "C to 2 Mo": 4, "C to 3 Mo": 4}}, "known_errors": ["Against 9 binding energies of H, O and small molecules on Ru, Rh and Ir, derived from measurements, the mean absolute error was 0.33 eV (29% of the mean size) in rev-vdW-DF2, 0.49 (43%) in r²SCAN+rVV10, 0.33 (29%) in optB88-vdW and 0.29 (25%) in RPBE. In rev-vdW-DF2, all of them were too strong. RPBE's error is mostly that of NH₃ and two alkanes, which it binds too weakly or not at all. In rev-vdW-DF2, 7 differences between them of over 0.2 eV (0.61 on average) were 25% off, and 100% had the right sign. So rev-vdW-DF2 missed our pass mark (0.2 eV and 25%, with differences under 50% off and 85% right in sign). Trends between faces are barely tested. No measured case had a halogen, a precursor or a large ligand, or was on Mo or a compound.", "That check is of clean faces. Among spectators only two values were checked, water's binding among O on Ru and CO's barrier to burning among O on Rh (with 0.44 of a layer, against the measured 0.5), and the mean absolute error was 0.18 eV (20% of the mean size) in rev-vdW-DF2, 0.33 (37%) in r²SCAN+rVV10, 0.18 (21%) in optB88-vdW and 0.27 (30%) in RPBE. These are too few for a pass.", "A lower arrangement may exist. A fragment that is no step's reactant has seldom had such a start.", "Of 161 random states and tops on covered faces, a search twice as long from another seed found one lower by over 0.1 eV for 29 (18%), by 1.12 eV at most, and only a higher one for 25. It found one for 1 of the 2 that had none.", "In 14 random cases with no spin in the narrower cells, VASP's r²SCAN+rVV10 gave the saddles' heights over their two ends within 0.008 eV of this program's on average (1.0% of their mean size), and 0.04 eV at worst."], "search": "The learned potential PET-MAD relaxed 72 starts, and then 32 changes to the lowest. Some were set aside, as it bonded to a spectator (5 starts); two spectators came within bonding distance (2 starts). Another learned potential relaxed the lowest again. DFT relaxed 5 of the proposed structures.", "reaction": "2 NH3(g) → NH2NH* + 1.5 H2(g)", "its_energy_eV": {"covered": {"rev-vdW-DF2": 0.09, "r²SCAN+rVV10": -0.17, "optB88-vdW": 0.29, "RPBE": 2.01, "range": "2.18 eV, 341% of their mean size (0.46 eV without RPBE)", "signs": "differ"}, "clean": {"rev-vdW-DF2": -0.38, "r²SCAN+rVV10": -0.35, "optB88-vdW": -0.4, "RPBE": 0.56}}, "rise_from_the_clean_face_eV": {"rev-vdW-DF2": 0.47, "r²SCAN+rVV10": 0.18, "optB88-vdW": 0.69, "RPBE": 1.45, "range": "1.27 eV, 182% of their mean size (0.51 eV without RPBE)", "signs": "agree"}, "in_rev-vdW-DF2": {"bonded": "N to 2 Mo; N to 1 Mo", "bonded_on_the_clean_face": "N to 2 Mo; N to 1 Mo", "bonds_to_the_slab_Å": {"N1–Mo(s)": [2.12, 2.19], "N3–Mo(s)": [2.25]}, "own_bonds_Å": {"N1–H2": 1.03, "N1–N3": 1.44, "N3–H4": 1.03, "N3–H5": 1.03}, "bader_charge_e": -0.29, "bader_charges_e": {"N1": -0.8, "H2": 0.41, "N3": -0.74, "H4": 0.43, "H5": 0.41}, "work_function_eV": {"the_layer_alone": 6.69, "with_it": 6.63}, "wavenumbers_cm-1": "247 313 398 453 508 699 813 962 1157 1215 1401 1589 3240 3250 3323", "to_the_nearest_spectators_Å": ["H4–O(l) 2.04", "H2–O(l) 2.11", "H4–O(l) 2.17"], "structure_Å": "N1 0.00 0.00 1.54; H2 0.00 -0.63 2.36; N3 0.04 1.36 2.00; H4 0.84 1.48 2.64; H5 -0.81 1.59 2.53; Mo(s) -1.49 -0.39 -0.01; Mo(s) 1.24 -0.44 -0.13; Mo(s) 0.28 2.16 -0.09; O(l) 2.19 3.01 2.79; O(l) 1.10 -2.37 2.80; O(l) 2.67 0.32 2.71"}, "run_times": ["a search for a fragment's layers with the learned potential PET-MAD (104 atoms): 2,762 s on 16 vCPUs (AMD EPYC).", "anneals by molecular dynamics, and relaxations with a learned potential, and not DFT (92 atoms): 118 s on one shared H100.", "relaxations with a learned potential, and not DFT, 2 runs (92 to 97 atoms): 1 s each on one shared H100.", "rev-vdW-DF2 relaxation of a slab in our DFT code, 9 runs (92 to 97 atoms): 68 to 332 s each on 16 vCPUs (AMD EPYC, Intel Xeon).", "rev-vdW-DF2 single point on a slab in our DFT code, with a search for lower electronic states, 3 runs (92 to 97 atoms): 21 to 494 s each on 16 vCPUs (AMD EPYC).", "a search for a fragment's poses with the learned potential PET-MAD (69 atoms): 88 s on 16 vCPUs (AMD EPYC).", "a search for a fragment's poses among spectators with the learned potential PET-MAD (97 atoms): 603 s on 16 vCPUs (Intel Xeon).", "r²SCAN+rVV10 single point on a slab in our DFT code, with a search for lower electronic states, 2 runs (92 to 97 atoms): 139 to 169 s each on 16 vCPUs (AMD EPYC).", "optB88-vdW single point on a slab in our DFT code, with a search for lower electronic states, 2 runs (92 to 97 atoms): 37 to 156 s each on 16 vCPUs (AMD EPYC, Intel Xeon).", "RPBE single point on a slab in our DFT code, with a search for lower electronic states, 2 runs (92 to 97 atoms): 37 to 59 s each on 16 vCPUs (AMD EPYC, Intel Xeon).", "rev-vdW-DF2 force constants of an adsorbate by finite differences in our DFT code (97 atoms): 1,058 s on 16 vCPUs (Intel Xeon)."]}